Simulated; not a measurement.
{"formula": "YIr3B2", "space_group": "P6/mmm", "property": "phonon-limited electrical resistivity", "method": {"name": "Harmonic phonons and their coupling to the electrons by linear response in PBEsol, with spin–orbit coupling, and then the Boltzmann equation, whose result our own script scales to the converged plasma energy", "program": "dft", "known_error": "In our tests on 16 heavy metals it gave 0.6 to 1.3 times the measured resistivities, and typically 0.85 times."}, "notes": ["The mesh of phonons stands for a supercell 12 Å wide. The electrons' smearing of 0.4 eV, with which the phonons were calculated, can hide a weak charge-density wave. For the sums over the Fermi surface, the phonons and their coupling were interpolated onto a much denser mesh.", "The resistivity that is given without an axis is the inverse of the conductivity's mean over directions, the mean free path is a mean too, and the plasma energy a root mean square.", "In our tests on 19 superconductors, which were without spin–orbit coupling, λ in PBEsol missed the value inferred from experiment by a factor of 1.4 on average.", "It's in PBEsol since we don't run r²SCAN's linear response with spin–orbit coupling."], "caution": "Some of these results are doubtful; see the notes after them.", "structure": {"cell": {"a": 5.444, "c": 3.125}, "sites": [["Y", "1a", 0, 0, 0], ["Ir", "3g", 0.5, 0, 0.5], ["B", "2c", "1/3", "2/3", 0]], "relaxed_in": "r²SCAN", "starting_structure": "a measured one from the Crystallography Open Database"}, "values": {"resistivity_300K_microohm_cm": 51, "resistivity_by_axis_300K_microohm_cm": {"a": 97, "c": 26}, "resistivity_rise_300K_percent_per_K": 0.36, "resistivity_77K_microohm_cm": 10, "resistivity_of_8nm_wire_along_best_of_three_axes_300K_microohm_cm": 31, "current_weighted_mean_free_path_300K_nm": 3.9, "drude_lifetime_300K_fs": 5.7, "electronic_thermal_conductivity_by_wiedemann_franz_300K_W_per_m_K": 14, "plasma_energy_eV": 4.1, "plasma_energy_by_axis_eV": {"a": 2.9, "c": 5.8}, "root_mean_square_fermi_speed_1e6_m_per_s": 0.51, "states_of_both_spins_at_fermi_level_per_eV_per_atom": 0.32, "electron_phonon_coupling_lambda": 0.83, "transport_electron_phonon_coupling": 0.91, "phonon_energy_below_which_half_of_the_transport_coupling_lies_meV": 7.7, "phonon_energy_below_which_half_of_the_resistivity_at_77K_lies_meV": 7.0}, "ground_state": {"method": "r²SCAN", "program": "dft", "energy_above_hull_meV_per_atom": 13, "magnetic_order": "none"}, "notes_on_the_results": {"notes": ["The values aren't for the structure given, but for the one to which it relaxes again in PBEsol without spin–orbit coupling, where its volume is 1.3% smaller.", "In μΩ cm, the resistivity is 1207 times the transport coupling, λ_tr, over the square of the plasma energy in eV, times 0.95 for how fully 300 K excites the phonons, and times 0.82 for the rest: the current favours the states that scatter least, and the bands change within kT of the Fermi level. The rise with temperature and the value at 77 K are by Ziman's formula, which at 77 K lay 10 to 80% above the full Boltzmann equation in our tests.", "The wire is a square one along c, the best of three directions at right angles, whose walls scatter every electron diffusely. Wires in other directions may differ: in our two tests on cubic metals, they gave up to 7% more in NiAl, and about twice as much in ReO₃.", "The mean free path isn't scaled to the converged plasma energy, and its convergence with the mesh for the Fermi surface wasn't checked. With an eighth of the points on the mesh for the Fermi surface, the resistivity comes out 2% higher, and changes by up to 2% along single directions, and the wire's differs by 2%. The full mesh's density of states is within 3% of the converged one. The phonons' own mesh wasn't refined. At q = (0.5, 0, 0) and q = (0.5, 0, 0.5) in the reciprocal axes of the cell that is given, where a distortion would double the primitive cell, the phonons are merely interpolated, so an instability there could be missed.", "The remaining notes are on the crystal's structure and ground state.", "The crystal's relaxation began in space group C2/m with 6 atoms in the primitive cell, and ended within 0.03 Å of the higher symmetry of space group P6/mmm."]}, "run_times": {"this_property": ["PBEsol single point, 2 runs (6 atoms): 4 s (200 k-points) and 8 s (1,296 k-points) on 4 vCPUs (Intel Xeon).", "PBEsol relaxation (6 atoms, 588 k-points, 5 steps): 8 s on 4 vCPUs (Intel Xeon).", "PBEsol+SOC DFPT electron–phonon coupling with its ground state, Boltzmann resistivity and Eliashberg equations (6 atoms, 972 k-points, 36-point q-mesh, 18,432-point fine k- and q-mesh): 17 min on 60 vCPUs (Intel Xeon).", "Together these used 17 vCPU-hours."]}}